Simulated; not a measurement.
{"material": "Pd(111) on Pt-ended PtCoO₂(0001) (delafossite structure)", "family": "metal films on metallic oxides", "design": {"metal": "Pd(111)", "substrate": "PtCoO2(0001):Pt"}, "interface": "Pd(111) on Pt-ended PtCoO₂(0001) (delafossite structure)", "metal_structure": "fcc", "model": "A clean film on a clean face, at 0 K. It is strained to a common cell with at least six of its atoms to a layer, and never to a smaller one or a multiple of that, even where the two lattices match, so it usually meets the face at many different sites. The work of adhesion is the work to part them, or twice the metal's surface energy if that is less. The contact angle follows from it by the Young–Dupré equation.", "method": "r²SCAN+rVV10 with PAW at 450 eV, in the DFT code. The learned potential PET-MAD searched for the face's reconstruction and the film's placing, and DFT relaxed the lowest that it found, with the ceramic's lower half held and the film's outer layers rigid. There is no dipole correction. Each material's crystal and surface energy, and an insulator's band edges, were calculated once beforehand, and aren't among this design's timed runs.", "check_against_measurements": {"summary": "No measurement of wetting was found for these crystals, so the values are unchecked. On insulating oxides and halides, the same method's changes were 0.73 J/m² off, against 0.84 for predicting none.", "properties": {}}, "warnings": ["This face's ending names its highest atoms, or an ionic crystal's highest cation, which needn't make up its whole outer plane."], "caution": "Some of these results are doubtful; see the notes after them.", "work_of_adhesion_J_per_m2": 3.78, "work_to_part_J_per_m2": 4.84, "work_to_part_before_sides_relax_J_per_m2": 4.87, "work_to_part_by_PET_MAD_J_per_m2": 4.07, "contact_angle_degrees": 0, "metal_surface_energy_J_per_m2": 1.89, "ceramic_surface_energy_mean_of_both_faces_J_per_m2": 2.87, "first_layer_above_highest_ceramic_atom_angstrom": 2.32, "first_layer_to_nearest_ceramic_atom": {"Pd–Pt": {"least_angstrom": 2.49, "mean_angstrom": 2.59}, "Pd–O": {"least_angstrom": 4.54, "mean_angstrom": 4.56}, "Pd–Co": {"least_angstrom": 5.31, "mean_angstrom": 5.48}}, "in_the_top_angstrom_of_a_cell_of_the_bare_face": "1 Pt", "area_angstrom2": 47.9, "film_principal_strains": [0.0216, 0.0216], "angle_as_laid_between_film_shortest_in_plane_bond_and_face_shortest_repeat_degrees": 21.8, "k_mesh": [4, 4, 1], "crystals": ["PtCoO₂ is indexed in R-3m, with a = 2.811 Å, c = 17.763 Å, as DFT relaxed it. It started from the Materials Project's entry mp-19210, which PET-MAD relaxed first."], "structure_relaxed_by_PET_MAD": {"cell_angstrom": [[-7.028, 2.435, 0.0], [-5.623, -4.869, 0.0], [0.0, 0.0, 29.939]], "elements": ["Pt", "Pt", "Pt", "Pt", "Pt", "Pt", "Pt", "O", "O", "O", "O", "O", "O", "O", "Co", "Co", "Co", "Co", "Co", "Co", "Co", "O", "O", "O", "O", "O", "O", "O", "Pt", "Pt", "Pt", "Pt", "Pt", "Pt", "Pt", "O", "O", "O", "O", "O", "O", "O", "Co", "Co", "Co", "Co", "Co", "Co", "Co", "O", "O", "O", "O", "O", "O", "O", "Pd", "Pd", "Pd", "Pd", "Pd", "Pd", "Pd", "Pd", "Pd", "Pd", "Pd", "Pd", "Pd", "Pd", "Pd", "Pd", "Pd", "Pd", "Pd", "Pd", "Pd", "Pd", "Pd", "Pd", "Pd", "Pd", "Pd", "Pd"], "positions_angstrom": [[-8.434, -3.246, 15.388], [-7.021, -0.801, 15.402], [-5.62, -3.241, 15.426], [-4.215, -0.805, 15.38], [-9.85, -0.826, 15.412], [-1.418, -0.81, 15.404], [-5.618, 1.613, 15.383], [-8.424, -3.252, 13.303], [-7.03, -0.796, 13.309], [-5.628, -3.242, 13.319], [-4.225, -0.81, 13.299], [-9.837, -0.815, 13.312], [-1.41, -0.814, 13.312], [-5.613, 1.635, 13.303], [-9.835, -2.433, 12.352], [-8.436, 0.003, 12.354], [-7.027, -2.43, 12.357], [-5.624, 0.007, 12.35], [-4.22, -2.435, 12.357], [-2.812, -0.001, 12.351], [-7.029, 2.439, 12.359], [-4.214, 0.814, 11.384], [-8.429, -1.62, 11.386], [-7.027, -4.054, 11.388], [-5.622, -1.619, 11.387], [-11.245, -1.623, 11.388], [-2.815, -1.625, 11.386], [-7.031, 0.82, 11.386], [-4.217, 0.812, 9.377], [-8.434, -1.623, 9.377], [-7.028, -4.058, 9.377], [-5.623, -1.623, 9.377], [-11.245, -1.623, 9.377], [-2.811, -1.623, 9.377], [-7.028, 0.812, 9.377], [-4.214, 0.808, 7.394], [-8.431, -1.626, 7.394], [-7.025, -4.061, 7.394], [-5.619, -1.626, 7.394], [-11.242, -1.626, 7.394], [-2.808, -1.626, 7.394], [-7.025, 0.808, 7.394], [-8.43, -3.25, 6.388], [-7.024, -0.816, 6.388], [-5.619, -3.25, 6.388], [-4.213, -0.816, 6.388], [-9.836, -0.816, 6.388], [-1.402, -0.816, 6.388], [-5.619, 1.619, 6.388], [-9.836, -2.439, 5.5], [-8.43, -0.004, 5.5], [-7.024, -2.439, 5.5], [-5.619, -0.004, 5.5], [-4.213, -2.439, 5.5], [-2.807, -0.004, 5.5], [-7.024, 2.431, 5.5], [-16.103, -0.327, 17.792], [-11.242, -1.038, 17.713], [-13.433, 0.69, 17.738], [-8.617, 0.02, 17.675], [-16.446, -3.102, 17.846], [-11.654, -3.847, 17.803], [-13.867, -2.045, 17.722], [-15.453, -1.829, 20.008], [-10.656, -2.539, 19.997], [-12.847, -0.804, 19.964], [-15.056, 0.951, 19.973], [-10.232, 0.222, 19.982], [-18.076, -2.898, 20.01], [-13.274, -3.582, 19.972], [-14.862, -3.351, 22.192], [-17.071, -1.612, 22.192], [-12.251, -2.308, 22.192], [-14.46, -0.569, 22.192], [-9.641, -1.264, 22.192], [-11.85, 0.475, 22.192], [-7.03, -0.221, 22.192], [-16.067, -0.337, 24.439], [-11.247, -1.032, 24.439], [-13.456, 0.707, 24.439], [-8.637, 0.011, 24.439], [-16.468, -3.119, 24.439], [-11.649, -3.815, 24.439], [-13.858, -2.076, 24.439]]}, "structure_relaxed_by_DFT": {"cell_angstrom": [[-7.028, 2.435, 0.0], [-5.623, -4.869, 0.0], [0.0, 0.0, 29.939]], "elements": ["Pt", "Pt", "Pt", "Pt", "Pt", "Pt", "Pt", "O", "O", "O", "O", "O", "O", "O", "Co", "Co", "Co", "Co", "Co", "Co", "Co", "O", "O", "O", "O", "O", "O", "O", "Pt", "Pt", "Pt", "Pt", "Pt", "Pt", "Pt", "O", "O", "O", "O", "O", "O", "O", "Co", "Co", "Co", "Co", "Co", "Co", "Co", "O", "O", "O", "O", "O", "O", "O", "Pd", "Pd", "Pd", "Pd", "Pd", "Pd", "Pd", "Pd", "Pd", "Pd", "Pd", "Pd", "Pd", "Pd", "Pd", "Pd", "Pd", "Pd", "Pd", "Pd", "Pd", "Pd", "Pd", "Pd", "Pd", "Pd", "Pd", "Pd"], "positions_angstrom": [[-8.45, -3.249, 15.37], [-7.038, -0.798, 15.395], [-5.633, -3.243, 15.421], [-4.226, -0.804, 15.357], [-9.86, -0.831, 15.406], [-1.438, -0.817, 15.386], [-5.637, 1.608, 15.366], [-8.432, -3.253, 13.302], [-7.035, -0.8, 13.314], [-5.632, -3.244, 13.329], [-4.231, -0.811, 13.294], [-9.845, -0.817, 13.32], [-1.417, -0.814, 13.313], [-5.623, 1.632, 13.3], [-9.842, -2.433, 12.349], [-8.441, 0.0, 12.352], [-7.032, -2.433, 12.356], [-5.63, 0.004, 12.346], [-4.224, -2.436, 12.356], [-2.818, -0.002, 12.346], [-7.035, 2.438, 12.357], [-4.221, 0.813, 11.376], [-8.435, -1.622, 11.38], [-7.032, -4.055, 11.383], [-5.628, -1.623, 11.382], [-11.252, -1.622, 11.383], [-2.82, -1.628, 11.38], [-7.037, 0.817, 11.38], [-4.217, 0.812, 9.377], [-8.434, -1.623, 9.377], [-7.028, -4.058, 9.377], [-5.623, -1.623, 9.377], [-11.245, -1.623, 9.377], [-2.811, -1.623, 9.377], [-7.028, 0.812, 9.377], [-4.214, 0.808, 7.394], [-8.431, -1.626, 7.394], [-7.025, -4.061, 7.394], [-5.619, -1.626, 7.394], [-11.242, -1.626, 7.394], [-2.808, -1.626, 7.394], [-7.025, 0.808, 7.394], [-8.43, -3.25, 6.388], [-7.024, -0.816, 6.388], [-5.619, -3.25, 6.388], [-4.213, -0.816, 6.388], [-9.836, -0.816, 6.388], [-1.402, -0.816, 6.388], [-5.619, 1.619, 6.388], [-9.836, -2.439, 5.5], [-8.43, -0.004, 5.5], [-7.024, -2.439, 5.5], [-5.619, -0.004, 5.5], [-4.213, -2.439, 5.5], [-2.807, -0.004, 5.5], [-7.024, 2.431, 5.5], [-16.065, -0.341, 17.775], [-11.231, -1.026, 17.703], [-13.429, 0.694, 17.725], [-8.604, 0.023, 17.657], [-16.461, -3.11, 17.808], [-11.62, -3.813, 17.79], [-13.843, -2.06, 17.698], [-15.441, -1.828, 19.962], [-10.638, -2.534, 19.962], [-12.835, -0.8, 19.927], [-15.04, 0.964, 19.933], [-10.217, 0.218, 19.937], [-18.072, -2.892, 19.972], [-13.276, -3.577, 19.933], [-14.856, -3.349, 22.145], [-17.065, -1.61, 22.145], [-12.246, -2.305, 22.145], [-14.454, -0.566, 22.145], [-9.635, -1.262, 22.145], [-11.844, 0.477, 22.145], [-7.024, -0.218, 22.145], [-16.061, -0.334, 24.392], [-11.242, -1.03, 24.392], [-13.45, 0.709, 24.392], [-8.631, 0.013, 24.392], [-16.463, -3.117, 24.392], [-11.643, -3.812, 24.392], [-13.852, -2.074, 24.392]]}, "work_of_adhesion_is_capped": "The calculated work to part is larger than the metal's own work of cohesion, so the work of adhesion is the latter. The work to part is the interface's, and a margin of under about 0.1 J/m² doesn't settle which would break first.", "notes_on_the_results": {"known_limit": "There is no Hubbard U, and no spin unless the metal is a magnet, so the oxide's metal ions at the cut face may be poorly described. "}, "run_times": ["search of a film's placings with PET-MAD (84 atoms): 27 s on 16 vCPUs (AMD EPYC).", "r²SCAN+rVV10 relaxation of a slab, 5 runs (28 to 84 atoms): 51 to 188 s each on 16 vCPUs (AMD EPYC, Intel Xeon)."]}